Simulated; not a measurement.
{"formula": "Mn2FeGaO6", "space_group": "P1", "property": "phonon spectrum", "method": {"name": "harmonic phonons by finite displacements in r²SCAN+U", "program": "The DFT code for the forces and phonopy 4.13 for the dynamical matrices, with our own scripts for the force constants, their interpolation and the sums", "known_error": "In our tests of r²SCAN on magnetic insulators, mostly with a U, the highest optical frequency at Γ, without any longitudinal shift, was typically 1% from the measured one and at worst 35% (17 crystals), and the entropy, which lacks the spins' part, up to 22% too low (4). Those tests had phonopy's usual interpolation, and not this one, which hasn't been tested against measurement. It's least sure for the softest sound waves, which it can make too stiff or too soft, and so for the displacements, above all in layers, chains or molecules."}, "notes": ["The force constants are from frozen waves at 8 distinct wavevectors, on a superlattice that is at least 10 Å across.", "The LO–TO splitting is from Born charges and ε∞ found by perturbation theory with PBEsol+U, on the crystal as relaxed in PBEsol+U, with a U of 3.5 eV on Fe and 3.9 eV on Mn, so the longitudinal modes and the highest frequency are less sure than the rest.", "The optical frequencies at Γ are without the shift of the longitudinal modes.", "The sums over the modes are given whether or not the crystal survives to each temperature, and leave out anharmonicity, thermal expansion and the spins' part.", "The forces are those of its calculated ferrimagnetic order at 0 K.", "An instability between the calculated wavevectors could be missed, as could a weak one to a uniform strain.", "The Debye temperature is that of a Debye spectrum with the same mean frequency, and can lie far from the usual one, which rests on the sound waves.", "Wavevectors q are in the reciprocal axes of the conventional cell.", "The remaining notes are on the crystal's structure and ground state.", "In our tests on oxides, the gap in r²SCAN with a U missed measured ones by 0.5 eV on average, and was about as often too wide as too narrow.", "r²SCAN+U can choose the wrong magnetic order, or give one to a crystal that really has none."], "structure": {"cell": {"a": 5.02, "b": 5.072, "c": 5.347, "alpha": 64.99, "beta": 62.2, "gamma": 60.46}, "sites": [["Mn", "1a", 0, 0, 0], ["Mn", "1a", 0.4987, 0.4999, 0.4978], ["Fe", "1a", 0.7085, 0.7131, 0.8799], ["Ga", "1a", 0.1969, 0.2099, 0.3847], ["O", "1a", 0.1105, 0.4174, 0.685], ["O", "1a", 0.2822, 0.9218, 0.191], ["O", "1a", 0.3997, 0.7957, 0.7041], ["O", "1a", 0.592, 0.2897, 0.208], ["O", "1a", 0.807, 0.0916, 0.7152], ["O", "1a", 0.8877, 0.5823, 0.2224]], "relaxed_in": "r²SCAN+U (U = 1.7 eV on Mn and 2.5 eV on Fe)", "starting_structure": "a calculated one from the Alexandria database"}, "values": {"has_imaginary_modes": false, "highest_frequency_cm-1": 664, "optical_frequencies_at_gamma_cm-1": [163, 192, 212, 219, 239, 247, 278, 286, 289, 296, 312, 323, 343, 355, 388, 408, 419, 448, 470, 491, 516, 525, 545, 554, 599, 622, 645], "highest_longitudinal_frequency_at_gamma_cm-1": 663, "frequencies_at_zone_boundary_cm-1": {"q = (1/2, 0, 0)": [109, 139, 142, 152, 165, 186, 232, 239, 250, 271, 283, 289, 294, 301, 326, 344, 373, 405, 414, 450, 454, 469, 488, 521, 526, 550, 584, 626, 648, 663], "q = (1/2, 1/2, 1/2)": [109, 138, 144, 146, 172, 184, 230, 243, 256, 271, 282, 292, 294, 303, 320, 346, 371, 399, 418, 442, 451, 472, 490, 520, 529, 554, 580, 623, 647, 664], "q = (0, 0, 1/2)": [112, 121, 128, 138, 174, 185, 246, 256, 269, 278, 280, 289, 308, 319, 342, 345, 381, 397, 405, 416, 451, 460, 521, 544, 548, 566, 573, 583, 648, 652], "q = (0, 1/2, 1/2)": [114, 141, 157, 164, 177, 197, 206, 230, 232, 250, 263, 289, 307, 331, 352, 359, 374, 375, 431, 444, 458, 495, 501, 536, 540, 548, 572, 587, 644, 663], "q = (0, 1/2, 0)": [123, 128, 130, 137, 169, 182, 240, 250, 259, 265, 277, 286, 312, 315, 339, 346, 381, 391, 419, 431, 468, 473, 490, 501, 538, 540, 596, 604, 647, 648], "q = (1/2, 0, 1/2)": [124, 143, 154, 161, 179, 200, 210, 212, 231, 264, 275, 296, 304, 313, 344, 354, 369, 384, 402, 437, 482, 491, 508, 518, 527, 558, 579, 609, 638, 647], "q = (1/2, 1/2, 0)": [125, 139, 151, 166, 181, 201, 205, 216, 228, 265, 275, 288, 311, 316, 344, 356, 364, 377, 393, 445, 476, 482, 504, 520, 538, 564, 569, 615, 641, 646]}, "dispersion_cm-1": {"(ζ, 0, 0)": {"ζ = 0": [0, 0, 0, 163, 192, 214, 219, 240, 247, 278, 286, 289, 301, 314, 323, 351, 362, 392, 410, 419, 450, 479, 512, 519, 545, 554, 596, 615, 627, 661], "ζ = 1/4*": [68, 78, 143, 157, 176, 196, 220, 225, 256, 267, 276, 285, 300, 327, 335, 349, 373, 393, 406, 430, 449, 480, 497, 516, 535, 559, 591, 619, 638, 661], "ζ = 1/2": [109, 139, 142, 152, 165, 186, 232, 239, 250, 271, 283, 289, 294, 301, 326, 344, 373, 405, 414, 450, 454, 469, 488, 521, 526, 550, 584, 626, 648, 663]}, "(0, ζ, 0)": {"ζ = 0": [0, 0, 0, 165, 198, 212, 220, 239, 248, 278, 289, 293, 311, 317, 325, 344, 364, 388, 408, 419, 469, 490, 498, 525, 545, 553, 570, 599, 622, 645], "ζ = 1/4*": [64, 69, 134, 154, 185, 194, 205, 247, 263, 272, 281, 293, 312, 325, 330, 359, 371, 379, 408, 423, 471, 480, 497, 511, 542, 546, 585, 600, 632, 651], "ζ = 1/2": [123, 128, 130, 137, 169, 182, 240, 250, 259, 265, 277, 286, 312, 315, 339, 346, 381, 391, 419, 431, 468, 473, 490, 501, 538, 540, 596, 604, 647, 648]}, "(0, 0, ζ)": {"ζ = 0": [0, 0, 0, 165, 197, 213, 222, 243, 247, 279, 289, 293, 306, 315, 323, 344, 372, 388, 418, 430, 452, 470, 491, 520, 545, 552, 597, 604, 636, 645], "ζ = 1/4*": [59, 69, 130, 161, 179, 183, 217, 254, 266, 279, 282, 297, 311, 322, 327, 353, 375, 381, 409, 432, 458, 464, 502, 521, 553, 557, 585, 599, 638, 651], "ζ = 1/2": [112, 121, 128, 138, 174, 185, 246, 256, 269, 278, 280, 289, 308, 319, 342, 345, 381, 397, 405, 416, 451, 460, 521, 544, 548, 566, 573, 583, 648, 652]}}, "density_of_states": {"bin_width_cm-1": 40, "percent_of_modes": [0, 1, 3, 8, 8, 7, 9, 9, 8, 7, 5, 6, 7, 8, 5, 3, 6]}, "mean_frequency_cm-1": 363, "mean_frequency_by_element_cm-1": {"Mn": 279, "Fe": 239, "Ga": 219, "O": 436}, "debye_temperature_of_the_mean_frequency_K": 696, "widest_gap_cm-1": 0, "zero_point_energy_meV_per_atom": 67.5, "vibrational_free_energy_meV_per_atom": {"50 K": 67, "100 K": 67, "200 K": 60, "298 K": 45, "600 K": -34, "1000 K": -195}, "vibrational_entropy_J_per_K_mol_atoms": {"50 K": 0.6, "100 K": 3.2, "200 K": 10.4, "298 K": 17.2, "600 K": 32.3, "1000 K": 44.4}, "isochoric_heat_capacity_J_per_K_mol_atoms": {"50 K": 1.7, "100 K": 6.5, "200 K": 14.8, "298 K": 19.1, "600 K": 23.2, "1000 K": 24.3}, "isochoric_specific_heat_at_298_K_J_per_g_K": 0.575, "mean_on_site_force_constant_N_per_m": {"Mn": 304, "Fe": 227, "Ga": 246, "O": 198}, "rms_displacement_along_one_axis_at_298_K_Å": {"Mn": 0.062, "Fe": 0.067, "Ga": 0.066, "O": 0.073}, "rms_displacement_along_one_axis_at_0_K_Å": {"Mn": 0.037, "Fe": 0.039, "Ga": 0.037, "O": 0.054}, "rms_displacement_by_axis_at_298_K_Å": {"Mn": {"a": 0.059, "b": 0.063, "c": 0.06}, "Fe": {"a": 0.064, "b": 0.069, "c": 0.066}, "Ga": {"a": 0.063, "b": 0.064, "c": 0.066}, "O": {"a": 0.069, "b": 0.073, "c": 0.073}}}, "ground_state": {"method": "r²SCAN+U", "program": "dft", "energy_above_hull_meV_per_atom": 43, "magnetic_order": "ferrimagnetic"}, "notes_on_the_results": {"notes": ["For the interpolation, each force constant, apart from the dipoles' part, which is summed by Ewald's method, is shared among its pair's periodic images, with weights that fall as the seventh power of their distance, and the shares are then adjusted to meet Born and Huang's conditions of rotational invariance and zero stress. That leaves the modes at the superlattice's own wavevectors as they were calculated.", "The zone's boundary is listed only where a wave doubles the cell. The softest mode there has 40% of its kinetic energy on Ga, 23% on Fe, 22% on Mn and 14% on O. Ga moves furthest.", "The spectrum has no gap wider than 6 cm⁻¹.", "The dispersion's lines are in the reciprocal axes of the conventional cell, and run from Γ up to the wave that doubles the primitive cell. A point with * is interpolated, which is least sure for the lowest branches, and can make a real mode imaginary, or an imaginary one real. At ζ = 0 the longitudinal modes have their shift for that direction."]}, "run_times": {"this_property": ["r²SCAN+U single point, 280 runs (spin-polarised): from 13 s (10 atoms, 8×8×8 k-mesh) to 3.0 min (20 atoms, 256 k-points) on 16 vCPUs, summing to 3.5 h.", "PBEsol+U single point, 4 runs (10 atoms, spin-polarised): from 8 s (48 k-points, light settings) to 24 s (100 k-points) on 4 vCPUs (Intel Xeon), summing to 54 s.", "PBEsol+U single point, 2 runs (10 atoms, spin-polarised): 16 s (384 k-points) and 24 s (448 k-points) on 16 vCPUs.", "PBEsol+U search for the lowest filling of the orbitals, 2 runs (10 atoms, 3×3×3 k-mesh, spin-polarised, light settings): 9 to 11 s each on 4 vCPUs (Intel Xeon).", "PBEsol+U relaxation (10 atoms, 180 k-points, spin-polarised, 6 steps): 12 s on 16 vCPUs (AMD EPYC).", "PBEsol+U single point with band energies, 3 runs (10 atoms, 448 k-points, spin-polarised): from 11 s (bands at 46 k-points) to 21 s (bands at 656 k-points) on 16 vCPUs, summing to 52 s.", "PBEsol+U DFPT permittivity and Born charges with their ground state (10 atoms, 448 k-points, further k-points of its own for the field's response, spin-polarised): 71 s on 16 vCPUs (AMD EPYC).", "phonopy, phonon spectrum and thermal properties from given force constants (10 atoms): 6 s on 4 vCPUs (Intel Xeon).", "phonopy, phonon spectrum and thermal properties from given force constants (10 atoms): 47 s on 1 vCPU (Intel Xeon).", "phonopy, phonon density of states from given force constants (10 atoms): 20 s on 1 vCPU (Intel Xeon).", "phonopy, phonon dispersion from given force constants (10 atoms): 1 s on 1 vCPU (Intel Xeon).", "Together these used 58 vCPU-hours."]}}